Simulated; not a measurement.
{"formula": "Cs2RbTl3Cl6", "space_group": "C2/m", "property": "electric field gradients and quadrupole couplings", "method": {"name": "r²SCAN+rVV10", "program": "dft", "known_error": "In our tests on 74 crystals, 83 quadrupole couplings of various elements lay typically 10% from the measured ones, and within 25% four times in five, though small ones can be far off."}, "notes": ["The gradients are for atoms at rest. Vzz is the tensor's principal value of largest size. A coupling is the size of eQVzz/h, for the isotope's tabulated quadrupole moment Q (Stone, IAEA, INDC(NDS)-0833, 2021). A site's number counts its element's sites in the structure's order.", "Spin–orbit coupling is left out, which can move the gradients at and beside Tl. In our tests it moved some heavy elements' by next to nothing, and Bi's in Bi₂Se₃ by over half.", "We haven't compared a gradient at Tl1 and Tl2 with measurement, so the known error doesn't cover it.", "The remaining notes are on the crystal's structure and ground state.", "Without spin–orbit coupling, the gap in r²SCAN+rVV10 of a halide of Tl or Pb is typically about 10% too narrow.", "With spin–orbit coupling a gap in r²SCAN+rVV10 is usually too narrow, so it needn't be nearer the real one than the gap without."], "caution": "Some of these results are doubtful; see the notes after them.", "values": {"sites": {"Cs": {"Vzz_1e21_V_per_m2": -2.21, "asymmetry": 0.39, "isotope": "133Cs", "quadrupole_coupling_size_MHz": 0.183, "highest_NQR_line_MHz": 0.039}, "Rb": {"Vzz_1e21_V_per_m2": -2.18, "asymmetry": 0.46, "isotope": "87Rb", "quadrupole_coupling_size_MHz": 7.05, "highest_NQR_line_MHz": 3.65}, "Tl1": {"Vzz_1e21_V_per_m2": -5.56, "asymmetry": 0.22}, "Tl2": {"Vzz_1e21_V_per_m2": 2.87, "asymmetry": 0.86}, "Cl1": {"Vzz_1e21_V_per_m2": 0.4, "asymmetry": 0.26, "Vzz_axis": "towards a neighbouring Cs", "isotope": "35Cl", "quadrupole_coupling_size_MHz": 0.792, "highest_NQR_line_MHz": 0.4}, "Cl2": {"Vzz_1e21_V_per_m2": -0.6, "asymmetry": 0.9, "Vzz_axis": "towards a neighbouring Rb", "isotope": "35Cl", "quadrupole_coupling_size_MHz": 1.19, "highest_NQR_line_MHz": 0.669}, "Cl3": {"Vzz_1e21_V_per_m2": 0.28, "asymmetry": 0.24, "Vzz_axis": "along its bonds to Cs and Tl", "isotope": "35Cl", "quadrupole_coupling_size_MHz": 0.547, "highest_NQR_line_MHz": 0.276}}}, "structure": {"cell": {"a": 20.076, "b": 4.673, "c": 9.251, "beta": 101.2}, "sites": [["Cs", "4i", 0.3326, 0, 0.684], ["Rb", "2a", 0, 0, 0], ["Tl", "2c", 0, 0, 0.5], ["Tl", "4i", 0.334, 0, 0.1791], ["Cl", "4i", 0.1602, 0, 0.5783], ["Cl", "4i", 0.1641, 0, 0.0483], ["Cl", "4i", 0.4931, 0, 0.2486]], "relaxed_in": "r²SCAN+rVV10", "starting_structure": "a calculated one from the Alexandria database"}, "ground_state": {"method": "r²SCAN+rVV10", "program": "dft", "energy_above_hull_meV_per_atom": 42, "magnetic_order": "none"}, "notes_on_the_results": {"notes": ["By Löwdin's projections, Cl1's p orbital along the axis of Vzz holds 1.81 electrons, and the two across it 1.82 each on average; Cl2's p orbital along the axis of Vzz holds 1.87 electrons, and the two across it 1.82 each on average; Cl3's p orbital along the axis of Vzz holds 1.83 electrons, and the two across it 1.87 each on average. These counts move charge from anions to cations, so they compare only between sites with like neighbours, and to about 0.03 electron. In our tests an imbalance of under 0.2 electron followed the gradient poorly.", "Where the asymmetry is near 1, Vzz's sign and axis say little."]}, "run_times": {"this_property": ["r²SCAN+rVV10 single point with electric field gradients (12 atoms, 96 k-points): 14 s on 16 vCPUs (Intel Xeon).", "r²SCAN+rVV10 single point (12 atoms, 96 k-points): 17 s on 16 vCPUs (Intel Xeon).", "Together these used 8.3 vCPU-minutes."]}}